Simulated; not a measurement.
{"material": "amorphous SiO₂/largely crystalline HfO₂ with an oxide layer of 50% Gd and 50% Ta", "family": "dipole layers between amorphous silica and largely crystalline hafnia", "design": {"dopant": "Gd", "codopant": "Ta", "share": 50}, "added_cations_1e14_per_cm2": {"Gd": 3.63, "Ta": 3.63}, "method": "Learned potentials made this structure. NEP89 quenched the two films, and PET-MAD relaxed them, and then, with every mass set to 25 u, melted the middle of the stack at 5000 K, held it at 3200 K for 4.5 ps, cooled it to 1400 K in 9 ps and then to 100 K, and relaxed it. r²SCAN in VASP at 420 eV (PAW, Γ point, dipole correction) then relaxed it for up to 12 steps, towards 0.12 eV/Å. Atoms tagged 0 stayed where the potentials put them, and those tagged 2 moved as one body. A threshold shift is the vacuum step of a blank, which is the same stack with a layer of HfO₂, less this stack's. The learned potential is poor for open 4f shells, so it melted Y in place of Gd, and only the DFT relaxation tells the two apart. There Gd is trivalent, with its 4f electrons held in the core, so their levels are left out of the gap. Our DFT code has no PAW file of Eu, Gd or Yb with 4f in the core, so VASP calculated these cells. The undoped ones are our DFT code's.", "check_against_measurements": "This method missed its check: for six elements, differences between mean shifts were 0.32 V off, where 0.25 was allowed and predicting no change gives 0.44. That supports a large change's direction, and not its size. The other quantities are unchecked. Measured with Gd alone, in other stacks: about −0.35 V from a cap of unknown dose, though +0.11 V without the gate's silicon overlayer (Caraveo-Frescas et al., Applied Physics Letters, 2012).", "limits": "There is no silicon channel, gate metal or fixed charge, and the layer was put at the interface by hand. The potentials have no explicit long-range electrostatics. PET-MAD's energies favour large dipoles more than r²SCAN's do, so it probably exaggerates differences between layers. The slab's free faces can set its gap. The melt's height is fixed by an assumed volume for each oxide, which the added thickness mostly repeats.", "note": "This is one small glass. Its step scatters from glass to glass by 0.6 to 1.2 V, depending on the layer, so only the mean of many is a prediction. A state's shares are of its weight inside VASP's PAW spheres, and another division would give other shares.", "zero_of_the_shifts": "The blank only adds HfO₂ to HfO₂, which should shift nothing, yet its vacuum step lies 0.26 ± 0.05 V from that of the stack with no layer, for an unknown cause. So the zero of these shifts is unsure by about that much, and those from the blank were mostly more negative than the measured ones. This layer's mean shift is negative from the blank and positive from the stack with no layer, so the calculation doesn't show which way it moves a threshold.", "threshold_shift_of_all_cells_V": {"mean": -0.164, "standard_error": 0.07, "cells": 128, "mean_from_the_stack_with_no_layer": 0.1}, "r2SCAN": {"vacuum_step_hafnia_less_silica_eV": -1.157, "slab_gap_eV": 4.033, "highest_filled_state_shares": {"O": 0.9, "Si": 0.0, "Hf": 0.1, "Gd": 0.01, "Ta": 0.0}, "lowest_empty_state_shares": {"O": 0.13, "Si": 0.0, "Hf": 0.11, "Gd": 0.02, "Ta": 0.74}, "threshold_shift_V": -0.413, "largest_force_left_eV_per_angstrom": 0.189, "dopants": {"Gd": {"effective_coordination_number": 5.27, "oxygen_bond_angstrom": 2.264, "share_of_its_oxygens_on_Si": 0.27, "share_of_its_oxygens_on_Hf": 0.73}, "Ta": {"effective_coordination_number": 4.81, "oxygen_bond_angstrom": 1.924, "share_of_its_oxygens_on_Si": 0.37, "share_of_its_oxygens_on_Hf": 0.53}}, "Si_O_Si_bridges": 42, "oxygens_on_one_Si": 12, "O_O_bonds": 0}, "structure_from_the_learned_potentials": {"cell_angstrom": [10.5, 10.5, 30.0], "elements": "O Si Si O O Si Si O O Si O O O O O O Si Si O O O O O Si O O O O O Si O O Si Si Si O O O O O Si O Si O O Si O Si O O O O O O Si Si Si O Si O Si O O O O O Si Si Si O O O O O O O Hf O O Hf Hf O Hf O Hf O O Hf O O O Hf O O Hf O Hf O O Hf O O O O Hf O O O Hf Hf O O O Hf O Hf O Hf O O O Hf O Hf O Hf O O O Hf O O Hf O O Hf O Hf O O O Hf O O O O Gd O O O Ta O Gd O Ta O O O Gd O O O O Ta Gd O Ta O", "tags": "011101101001001000001100111100000101100011010011010001100011010011011000122121121211212112122221111211222212211222212111211221121211122122112122111111111111111111111111", "positions_angstrom": [[3.617, 1.126, 7.561], [10.221, 2.175, 11.854], [6.539, 1.618, 11.102], [7.742, 0.852, 10.291], [2.63, 7.328, 5.734], [6.833, 6.679, 12.617], [2.029, 0.897, 11.322], [6.095, 4.151, 5.972], [4.123, 8.791, 10.852], [1.507, 3.139, 6.357], [9.418, 0.23, 6.188], [1.406, 7.956, 9.87], [2.141, 4.634, 6.118], [0.182, 6.115, 6.18], [6.203, 3.003, 10.325], [10.441, 2.784, 6.025], [6.279, 2.517, 6.162], [1.749, 6.162, 6.51], [7.219, 9.412, 7.04], [8.988, 1.961, 8.111], [0.941, 10.173, 11.182], [9.723, 3.669, 12.21], [2.459, 2.173, 5.46], [8.832, 9.543, 7.141], [6.13, 5.53, 13.48], [1.811, 8.114, 12.64], [0.528, 5.517, 10.646], [9.974, 9.207, 13.174], [9.32, 8.074, 6.745], [2.61, 7.685, 8.83], [4.846, 8.746, 6.501], [6.202, 2.205, 7.761], [6.778, 5.261, 6.962], [4.533, 10.118, 11.734], [9.443, 6.507, 7.116], [10.102, 1.72, 10.306], [6.728, 1.989, 12.632], [1.699, 2.822, 7.952], [9.465, 6.393, 8.748], [7.808, 2.2, 5.71], [9.437, 0.038, 13.871], [5.936, 6.937, 11.268], [3.26, 8.761, 6.278], [5.569, 0.57, 15.377], [5.09, 1.649, 5.445], [9.194, 1.832, 6.486], [2.663, 1.496, 9.957], [0.539, 8.811, 11.993], [9.324, 9.931, 8.64], [8.242, 6.011, 12.182], [3.969, 6.852, 9.144], [2.619, 8.9, 7.756], [6.53, 4.688, 8.462], [9.339, 1.259, 12.824], [4.76, 4.955, 14.095], [3.077, 2.262, 8.588], [6.088, 8.315, 7.407], [6.265, 6.781, 6.917], [0.125, 6.895, 9.87], [1.304, 2.092, 12.149], [3.602, 1.123, 5.93], [4.019, 6.231, 20.574], [8.343, 5.433, 6.617], [1.749, 6.509, 8.118], [5.284, 3.616, 14.879], [5.298, 0.63, 10.756], [5.746, 3.326, 8.839], [9.04, 0.933, 9.354], [5.048, 7.662, 10.143], [5.972, 8.356, 9.04], [3.092, 10.142, 5.428], [4.138, 3.494, 8.688], [1.082, 2.238, 16.855], [0.204, 7.809, 22.549], [0.252, 9.56, 24.504], [6.526, 0.594, 18.728], [1.618, 9.558, 23.029], [9.195, 1.798, 17.614], [6.588, 9.504, 20.912], [6.867, 2.552, 23.047], [2.391, 5.787, 19.251], [5.456, 0.806, 22.559], [5.113, 4.458, 20.552], [1.438, 2.35, 20.691], [9.459, 4.302, 24.139], [3.396, 3.937, 19.699], [8.311, 9.556, 24.569], [10.442, 0.92, 20.52], [8.788, 4.192, 18.352], [7.978, 4.301, 22.761], [6.119, 4.186, 18.84], [6.867, 6.052, 23.047], [3.054, 9.556, 24.563], [8.313, 6.056, 24.569], [1.618, 2.557, 23.026], [1.304, 6.102, 20.871], [5.291, 7.782, 20.539], [1.087, 0.686, 18.773], [3.546, 5.202, 13.085], [6.87, 9.554, 23.043], [1.873, 7.75, 18.85], [4.286, 9.47, 17.617], [5.497, 2.552, 24.52], [5.451, 4.301, 22.561], [1.617, 6.058, 23.029], [2.733, 7.809, 22.745], [9.239, 9.842, 19.979], [7.982, 7.804, 22.756], [9.457, 7.804, 24.139], [5.073, 4.348, 16.896], [8.881, 2.118, 20.287], [5.453, 7.797, 22.56], [8.312, 2.551, 24.572], [9.459, 0.805, 24.138], [5.498, 6.05, 24.52], [2.236, 2.56, 18.763], [0.202, 4.307, 22.548], [5.313, 0.534, 20.478], [6.601, 6.006, 20.842], [4.667, 8.246, 15.049], [0.254, 2.558, 24.505], [5.007, 0.998, 17.232], [6.251, 7.846, 18.771], [4.2, 4.306, 24.141], [5.496, 9.554, 24.51], [2.596, 9.63, 18.862], [6.441, 5.916, 16.808], [2.735, 0.806, 22.743], [1.748, 9.72, 16.882], [4.2, 7.805, 24.141], [4.051, 9.341, 20.382], [8.95, 7.501, 18.912], [7.977, 9.217, 18.554], [2.731, 4.31, 22.745], [0.253, 6.056, 24.506], [5.122, 7.541, 16.896], [0.206, 0.812, 22.547], [4.202, 0.804, 24.14], [6.457, 2.548, 16.977], [3.774, 1.063, 19.167], [7.984, 0.804, 22.752], [7.563, 2.538, 18.906], [3.055, 2.557, 24.556], [3.054, 6.059, 24.56], [9.177, 3.586, 15.512], [1.172, 4.372, 18.211], [7.541, 5.943, 18.688], [6.141, 2.482, 20.717], [3.194, 0.328, 12.262], [10.494, 0.51, 14.994], [0.296, 0.33, 16.845], [6.797, 8.788, 16.478], [2.529, 6.791, 14.057], [3.815, 2.69, 17.245], [10.041, 3.431, 17.088], [0.503, 5.883, 13.748], [5.452, 9.76, 12.968], [4.174, 5.729, 15.462], [7.105, 2.237, 14.692], [7.147, 7.92, 13.583], [1.367, 9.677, 20.839], [9.369, 9.69, 17.23], [7.954, 10.493, 14.513], [6.259, 9.297, 14.652], [0.113, 7.924, 20.333], [4.013, 6.022, 17.902], [10.024, 5.497, 12.269], [10.004, 7.702, 11.204]]}, "structure_after_r2SCAN": {"cell_angstrom": [10.5, 10.5, 30.0], "elements": "O Si Si O O Si Si O O Si O O O O O O Si Si O O O O O Si O O O O O Si O O Si Si Si O O O O O Si O Si O O Si O Si O O O O O O Si Si Si O Si O Si O O O O O Si Si Si O O O O O O O Hf O O Hf Hf O Hf O Hf O O Hf O O O Hf O O Hf O Hf O O Hf O O O O Hf O O O Hf Hf O O O Hf O Hf O Hf O O O Hf O Hf O Hf O O O Hf O O Hf O O Hf O Hf O O O Hf O O O O Gd O O O Ta O Gd O Ta O O O Gd O O O O Ta Gd O Ta O", "tags": "011101101001001000001100111100000101100011010011010001100011010011011000122121121211212112122221111211222212211222212111211221121211122122112122111111111111111111111111", "positions_angstrom": [[3.617, 1.126, 7.561], [10.124, 2.068, 11.938], [6.475, 1.548, 11.09], [7.67, 0.812, 10.242], [2.63, 7.328, 5.734], [6.646, 6.387, 12.605], [1.96, 0.836, 11.303], [6.095, 4.151, 5.972], [4.059, 8.742, 10.803], [1.507, 3.139, 6.357], [9.418, 0.23, 6.188], [1.413, 7.879, 9.902], [2.141, 4.634, 6.118], [0.182, 6.115, 6.18], [6.16, 2.949, 10.327], [10.441, 2.784, 6.025], [6.279, 2.517, 6.162], [1.749, 6.162, 6.51], [7.219, 9.412, 7.04], [8.988, 1.961, 8.111], [0.895, 10.082, 11.145], [9.652, 3.574, 12.236], [2.459, 2.173, 5.46], [8.832, 9.543, 7.141], [5.888, 5.22, 13.415], [1.697, 8.058, 12.686], [0.502, 5.377, 10.611], [9.763, 9.093, 13.002], [9.32, 8.074, 6.745], [2.61, 7.685, 8.83], [4.846, 8.746, 6.501], [6.202, 2.205, 7.761], [6.778, 5.261, 6.962], [4.456, 10.028, 11.739], [9.443, 6.507, 7.116], [10.023, 1.643, 10.375], [6.634, 1.858, 12.635], [1.699, 2.822, 7.952], [9.465, 6.393, 8.748], [7.808, 2.2, 5.71], [9.208, -0.171, 13.831], [5.814, 6.812, 11.261], [3.26, 8.761, 6.278], [5.286, 0.144, 15.424], [5.09, 1.649, 5.445], [9.194, 1.832, 6.486], [2.614, 1.501, 9.964], [0.456, 8.722, 11.946], [9.324, 9.931, 8.64], [8.072, 5.809, 12.12], [3.969, 6.852, 9.144], [2.619, 8.9, 7.756], [6.53, 4.688, 8.462], [9.227, 1.163, 12.919], [4.53, 4.667, 14.106], [3.077, 2.262, 8.588], [6.088, 8.315, 7.407], [6.265, 6.781, 6.917], [0.163, 6.777, 9.849], [1.21, 1.956, 12.214], [3.602, 1.123, 5.93], [3.606, 5.639, 20.571], [8.343, 5.433, 6.617], [1.749, 6.509, 8.118], [4.998, 3.294, 14.884], [5.251, 0.534, 10.781], [5.746, 3.326, 8.839], [9.0, 0.916, 9.352], [5.036, 7.633, 10.13], [5.972, 8.356, 9.04], [3.092, 10.142, 5.428], [4.138, 3.494, 8.688], [0.722, 1.681, 16.988], [-0.32, 7.179, 22.57], [-0.272, 8.93, 24.524], [6.117, 0.024, 18.758], [1.094, 8.929, 23.05], [8.827, 1.217, 17.682], [6.111, 8.895, 20.967], [6.343, 1.922, 23.068], [2.009, 5.216, 19.276], [4.932, 0.177, 22.58], [4.677, 3.861, 20.577], [0.984, 1.73, 20.688], [8.935, 3.673, 24.16], [2.969, 3.346, 19.737], [7.787, 8.926, 24.59], [10.015, 0.276, 20.533], [8.406, 3.572, 18.502], [7.454, 3.672, 22.781], [5.694, 3.594, 18.89], [6.343, 5.423, 23.068], [2.53, 8.927, 24.584], [7.789, 5.426, 24.59], [1.094, 1.928, 23.047], [0.886, 5.483, 20.872], [4.869, 7.189, 20.553], [0.715, 0.031, 18.801], [3.292, 4.974, 13.143], [6.346, 8.924, 23.064], [1.5, 7.167, 18.871], [3.899, 8.92, 17.586], [4.973, 1.922, 24.54], [4.928, 3.672, 22.582], [1.093, 5.429, 23.05], [2.209, 7.179, 22.766], [8.795, 9.274, 19.907], [7.458, 7.174, 22.776], [8.933, 7.175, 24.16], [4.703, 3.855, 16.931], [8.439, 1.476, 20.365], [4.929, 7.168, 22.581], [7.788, 1.922, 24.593], [8.935, 0.176, 24.159], [4.974, 5.421, 24.54], [1.851, 1.955, 18.822], [-0.322, 3.678, 22.568], [4.887, -0.075, 20.494], [6.143, 5.415, 20.894], [4.416, 7.87, 15.004], [-0.27, 1.928, 24.525], [4.652, 0.514, 17.249], [5.844, 7.293, 18.783], [3.676, 3.676, 24.162], [4.973, 8.925, 24.531], [2.227, 9.025, 18.806], [6.124, 5.374, 16.878], [2.212, 0.176, 22.764], [1.356, 9.103, 16.856], [3.676, 7.175, 24.162], [3.63, 8.731, 20.337], [8.567, 6.954, 18.798], [7.578, 8.635, 18.454], [2.208, 3.681, 22.766], [-0.271, 5.426, 24.526], [4.826, 7.015, 16.852], [-0.318, 0.182, 22.568], [3.678, 0.175, 24.16], [6.086, 2.041, 17.036], [3.376, 0.49, 19.163], [7.46, 0.175, 22.773], [7.168, 1.94, 18.983], [2.531, 1.928, 24.576], [2.531, 5.429, 24.581], [8.826, 3.131, 15.633], [0.775, 3.826, 18.258], [7.164, 5.353, 18.788], [5.697, 1.871, 20.764], [3.131, 0.265, 12.244], [10.225, 0.132, 15.043], [-0.077, -0.236, 16.878], [6.472, 8.314, 16.513], [2.354, 6.666, 14.108], [3.464, 2.176, 17.26], [9.68, 2.887, 17.219], [0.293, 5.808, 13.729], [5.318, 9.53, 12.972], [3.987, 5.421, 15.513], [6.869, 1.918, 14.759], [6.937, 7.577, 13.646], [0.89, 9.072, 20.898], [8.968, 9.142, 17.148], [7.708, 10.188, 14.444], [6.011, 8.937, 14.667], [-0.325, 7.319, 20.322], [3.657, 5.465, 17.914], [9.902, 5.418, 12.204], [9.977, 7.54, 11.173]]}, "run_times": ["melt and quench of 2 cells with the learned potential PET-MAD, 64 runs (168 atoms): 2,312 to 5,656 s each on 4 vCPUs (AMD EPYC, Intel Xeon).", "r²SCAN relaxation in VASP, 128 runs (168 atoms): 1,260 to 5,704 s each on 16 vCPUs (AMD EPYC, Intel Xeon).", "HSE06 single point in VASP, 4 runs (168 atoms): 2,047 to 4,325 s each on 16 vCPUs (AMD EPYC)."]}